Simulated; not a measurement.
{"formula": "BaSrSi", "space_group": "Pnma", "property": "pair of antisites", "of": {"defect": "Ba and Sr on each other's sites", "charge": 0}, "method": {"name": "r²SCAN supercell, relaxed in a fixed cell", "program": "dft", "known_error": "It wasn't checked against measurement; in our tests larger cells changed it by up to 0.52 eV, and may change it by more where the two atoms aren't neighbours or leave their sites."}, "notes": ["Two nearby atoms of unlike elements, from among Ba, Si and Sr, were exchanged in a supercell of 72 atoms that repeats every 12.9 Å, and all atoms were relaxed in the fixed cell.", "Only the neutral defect was calculated, though in a crystal with a gap a charged one may cost less."], "caution": "The crystal's structure or ground state is in some doubt; see the notes after the results.", "structure": {"cell": {"a": 8.598, "b": 5.25, "c": 9.614}, "sites": [["Ba", "4c", 0.0259, 0.25, 0.1754], ["Sr", "4c", 0.1447, 0.25, 0.579], ["Si", "4c", 0.2671, 0.25, 0.8971]], "relaxed_in": "r²SCAN", "starting_structure": "a calculated one from the Alexandria database"}, "values": {"energy_to_exchange_two_nearby_atoms_eV": 0.2}, "ground_state": {"method": "r²SCAN", "program": "dft", "energy_above_hull_meV_per_atom": 0, "magnetic_order": "none"}, "notes_on_the_results": {"notes": ["The cheapest pair that stays exchanged is Ba–Sr (4.09 Å), whose exchange takes 0.20 eV.", "The mean distance to the atoms that were nearest to each site goes from 3.60 to 3.58 Å with Sr on Ba's site (3 Si, which end at 3.29 to 3.73 Å) and from 3.24 to 3.32 Å with Ba on Sr's site (4 Si).", "The crystal's gap in r²SCAN is 0.16 eV, and the swap leaves no level deep in it, and no free electrons or holes.", "A learned potential (PET-OMat) gave DFT its first guesses, and found no other low minimum by pushing the atoms around this pair, leaving aside any in which it goes back. Also relaxed: Ba–Sr (4.01 Å), at the same energy; Ba–Sr (3.97 Å), 0.01 eV higher; Ba–Sr (3.82 Å), 0.02 eV higher; Si–Sr (3.23 Å), 3.45 eV higher; Si–Sr (5.36 Å), 4.83 eV higher; Ba–Si (4.67 Å), 4.99 eV higher. Ba–Si (3.82 Å), Ba–Si (3.39 Å), Ba–Si (3.70 Å) and Si–Sr (3.25 Å) don't count, since on relaxing one of the two atoms goes back to its own site.", "The remaining notes are on the crystal's structure and ground state.", "Learned potentials relaxed some other structures of this formula and put them higher, and DFT didn't calculate them, so one may still be lower.", "In r²SCAN, a gap as narrow as this crystal's is often half the real one, or less."]}, "run_times": {"this_property": ["The learned potential PET-OMat, relaxations of a supercell with an antisite pair, 2 runs (72 atoms): 82 s (9 defect positions) and 91 s (2 defect positions) on 16 vCPUs (AMD EPYC).", "r²SCAN relaxation in a fixed cell, 20 runs (72 atoms, 4 k-points): from 29 s (4 steps) to 6.5 min (spin-polarised, 10 steps) on 16 vCPUs (Intel Xeon), summing to 46 min.", "r²SCAN single point, 30 runs (72 atoms): from 40 s (4 k-points, spin-polarised) to 4.9 min (16 k-points, spin-polarised) on 16 vCPUs, summing to 55 min.", "r²SCAN single point, 2 runs (12 atoms): 14 s (24 k-points) and 15 s (96 k-points) on 4 vCPUs (Intel Xeon).", "Together these used 28 vCPU-hours.", "Its runs, timed or not, include those on the perfect crystal."]}}